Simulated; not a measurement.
{"formula": "K2HfBr5Cl", "space_group": "I4mm", "property": "Bader charges", "method": {"name": "r²SCAN+rVV10, with Bader's analysis of the density", "program": "our DFT code", "known_error": "In our tests on over 100 crystals, our DFT code's and VASP's mean charges of an element differed by 0.01 e in the median, and by about 0.3 e at most, in perchlorates, where our DFT code's match a calculation with all the electrons."}, "notes": ["A Bader charge is not an oxidation state: in a salt it's usually smaller, and in an alloy it also counts how the atoms share the space.", "Our own script averages the atoms' charges, and gives any maximum of the density on a bond between two like atoms of a non-metal or metalloid to those atoms.", "The values leave out spin–orbit coupling.", "The remaining notes are on the crystal's structure and ground state.", "The gap of a halide in r²SCAN+rVV10 is typically 25 to 35% too narrow, by our tests.", "With spin–orbit coupling a gap in r²SCAN+rVV10 is usually too narrow, so it needn't be nearer the real one than the gap without."], "structure": {"cell": {"a": 7.416, "c": 10.2}, "sites": [["K", "4b", 0, 0.5, 0], ["Hf", "2a", 0, 0, 0.2524], ["Br", "2a", 0, 0, -0.0022], ["Br", "8c", 0.2485, 0.2485, 0.249], ["Cl", "2a", 0, 0, 0.4903]], "relaxed_in": "r²SCAN+rVV10", "starting_structure": "a calculated one from the Alexandria database"}, "values": {"mean_charges_e": {"K": 0.89, "Hf": 2.35, "Br": -0.68, "Cl": -0.71}, "mean_basin_volumes_Å3": {"K": 23.6, "Hf": 12.1, "Br": 37.6, "Cl": 33.1}}, "ground_state": {"method": "r²SCAN+rVV10", "program": "our DFT code", "energy_above_hull_meV_per_atom": 18, "magnetic_order": "none"}, "run_times": {"this_property": ["Our DFT code, r²SCAN+rVV10 single point with Bader charges (9 atoms, 5×5×5 k-mesh): 20 s on 4 vCPUs (Intel Xeon)."]}}